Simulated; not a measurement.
{"material": "amorphous Hf₀.₇Ti₀.₃O₂ on Si₃Ge", "family": "amorphous insulators on silicon, germanium and other cubic channels", "design": {"channel": "Si3Ge", "host": "Hf", "guest": "Ti", "share": 0.3, "nitrogen": 0}, "what": "one cell of amorphous Hf₀.₇Ti₀.₃O₂", "formula": "Hf23Ti10O66", "method": "Quenched from the melt with the learned potential PET-MAD, which also gave the vibrations, and relaxed with its cell in r²SCAN (our DFT code). The gap with vibrations is from one snapshot, so its difference from the gap at rest is noisy. A gap is at Γ. It passes over one filled level for every 20 anions, and up to as many empty ones that are spread over fewer than ten atoms. The optical permittivity is from r²SCAN in VASP.", "check_against_measurements": {"summary": "This method failed its check, against internal photoemission from one group on 12 channels and photoemission from seven groups on silicon. Between channels, a change in the insulator's conduction edge over the channel's valence edge was 0.68 eV off (root mean square), where 0.5 was allowed and predicting no change gives 0.70. A change of insulator was 0.69 eV off for electrons, against 0.64, and 0.87 for holes, against 0.92. Without silica, both were about twice as far off as predicting no change. Against internal photoemission, the conduction edges of insulators other than silica lay 0.5 eV too low on silicon, on average, and 0.5 eV too high on germanium. Barriers for holes were 0.7 eV too high on average, and Al₂O₃'s and HfO₂'s on silicon 0.9 to 2.3 eV too high. Nine of the alloy channels weren't compared, SiGe among them. The channel's gap, which the barrier for electrons subtracts, is unchecked, as are the density, the permittivity and the bonds.", "properties": {}}, "caveats": ["By our own rule, a cell is partly crystallised if its cations' strongest Bragg peak is over half a perfect crystal's. Glassy ones have 0.15 to 0.4 of it, and some lie between.", "The hybrid's gaps of these glasses can miss those of real films by about 2 eV either way. Silica's is 9.9 eV against a measured 8.9 (Afanas'ev and Stesmans, 2000)."], "quench_ps": 13.8, "partly_crystallised": false, "density_g_cm3": 7.23, "optical_permittivity_zz": 4.315, "gap_ev": {"r2scan": 3.594, "hse06": 4.853, "dielectric_dependent_pbe0": 5.443, "dielectric_dependent_pbe0_with_vibrations": 5.119}, "cations": {"Hf": {"anions_around": 6.174, "median_bond_angstrom": 2.092}, "Ti": {"anions_around": 5.8, "median_bond_angstrom": 1.962}}, "largest_force_left_ev_angstrom": 0.055, "structure_from_learned_potential": {"lattice_angstrom": [[10.906, 0.0, 0.0], [0.0, 10.906, 0.0], [0.0, 0.0, 10.906]], "sites_fractional": [["O", 0.6828, 0.1087, 0.6135], ["Ti", 0.7245, 0.7925, 0.3337], ["O", 0.7625, 0.9678, 0.274], ["O", 0.2619, 0.0893, 0.8078], ["Hf", 0.1536, 0.156, 0.9557], ["Ti", 0.1393, 0.4004, 0.3495], ["O", 0.7186, 0.3919, 0.6591], ["Hf", 0.234, 0.0899, 0.3007], ["O", 0.6089, 0.134, 0.379], ["O", 0.7465, 0.4358, 0.3783], ["Hf", 0.8795, 0.1132, 0.1852], ["O", 0.5636, 0.9298, 0.9429], ["O", 0.5965, 0.8271, 0.2181], ["O", 0.6529, 0.5597, 0.1676], ["O", 0.1878, 0.0787, 0.1214], ["Hf", 0.7574, 0.0483, 0.4508], ["Hf", 0.7679, 0.5013, 0.8108], ["Hf", 0.6657, 0.5212, 0.5259], ["O", 0.8848, 0.4818, 0.1788], ["Hf", 0.6144, 0.0105, 0.7624], ["O", 0.3679, 0.7667, 0.332], ["O", 0.83, 0.6314, 0.4992], ["O", 0.7674, 0.0524, 0.0377], ["Hf", 0.9087, 0.5436, 0.3557], ["O", 0.0394, 0.0304, 0.8857], ["O", 0.6893, 0.8373, 0.7667], ["O", 0.7473, 0.8642, 0.4957], ["O", 0.1953, 0.7223, 0.1569], ["O", 0.442, 0.0081, 0.6977], ["O", 0.4533, 0.2653, 0.5529], ["O", 0.6185, 0.6701, 0.3873], ["O", 0.557, 0.3546, 0.0679], ["Hf", 0.0102, 0.3998, 0.0603], ["O", 0.3004, 0.2763, 0.9796], ["O", 0.1542, 0.385, 0.182], ["O", 0.5276, 0.3632, 0.3003], ["O", 0.7558, 0.2614, 0.1621], ["O", 0.2666, 0.6726, 0.5311], ["O", 0.8959, 0.5445, 0.964], ["Ti", 0.3719, 0.4179, 0.5806], ["Hf", 0.0593, 0.9341, 0.6288], ["Hf", 0.5741, 0.7455, 0.9015], ["Hf", 0.8067, 0.7499, 0.6483], ["O", 0.9222, 0.0417, 0.5511], ["O", 0.9378, 0.8473, 0.742], ["O", 0.0142, 0.792, 0.9754], ["Ti", 0.324, 0.9268, 0.8258], ["O", 0.3774, 0.5124, 0.7273], ["Hf", 0.381, 0.3681, 0.1237], ["Ti", 0.2946, 0.6381, 0.0402], ["O", 0.3596, 0.2182, 0.2446], ["O", 0.0674, 0.8199, 0.4976], ["O", 0.5549, 0.0933, 0.116], ["O", 0.7501, 0.7863, 0.0202], ["O", 0.1463, 0.5546, 0.7458], ["O", 0.3568, 0.0875, 0.4422], ["O", 0.6716, 0.6212, 0.6866], ["Ti", 0.0022, 0.1922, 0.5014], ["Hf", 0.7882, 0.223, 0.7258], ["O", 0.213, 0.862, 0.7141], ["O", 0.9885, 0.3853, 0.4237], ["O", 0.123, 0.2136, 0.3679], ["Hf", 0.3219, 0.1395, 0.6313], ["O", 0.277, 0.3067, 0.6978], ["O", 0.5956, 0.1775, 0.8358], ["O", 0.9924, 0.2168, 0.0846], ["O", 0.8839, 0.1611, 0.3671], ["Hf", 0.2896, 0.6744, 0.7053], ["Ti", 0.6709, 0.3966, 0.2272], ["O", 0.1649, 0.9167, 0.2905], ["O", 0.3647, 0.5386, 0.1983], ["O", 0.2656, 0.4075, 0.4528], ["O", 0.8996, 0.6135, 0.746], ["O", 0.2765, 0.9219, 0.9802], ["Ti", 0.7835, 0.6275, 0.0822], ["O", 0.8037, 0.0567, 0.8091], ["Hf", 0.4862, 0.672, 0.2467], ["O", 0.1442, 0.0986, 0.577], ["Ti", 0.6336, 0.9563, 0.1049], ["O", 0.8391, 0.7019, 0.2489], ["O", 0.6653, 0.5851, 0.9344], ["O", 0.4912, 0.5055, 0.5107], ["O", 0.7834, 0.3244, 0.8878], ["O", 0.4327, 0.7774, 0.7877], ["Hf", 0.1357, 0.8887, 0.0997], ["Hf", 0.8946, 0.9366, 0.9278], ["Ti", 0.4727, 0.2145, 0.3854], ["Hf", 0.6529, 0.2175, 0.003], ["O", 0.2329, 0.7042, 0.8975], ["Hf", 0.2435, 0.4165, 0.8485], ["O", 0.9638, 0.9645, 0.1144], ["O", 0.3606, 0.4936, 0.9721], ["O", 0.0818, 0.3195, 0.8937], ["O", 0.9414, 0.2632, 0.6372], ["O", 0.0914, 0.5799, 0.3446], ["Hf", 0.1933, 0.74, 0.375], ["O", 0.4539, 0.7141, 0.0511], ["Hf", 0.0418, 0.6428, 0.8742], ["O", 0.1301, 0.5268, 0.9912]]}, "structure_after_r2scan": {"lattice_angstrom": [[11.119, 0.141, -0.119], [0.141, 10.811, 0.292], [-0.119, 0.292, 10.788]], "sites_fractional": [["O", 0.6911, 0.1054, 0.6189], ["Ti", 0.7236, 0.7876, 0.3377], ["O", 0.7526, 0.9691, 0.2759], ["O", 0.2423, 0.088, 0.805], ["Hf", 0.1525, 0.1627, 0.9495], ["Ti", 0.1379, 0.388, 0.3429], ["O", 0.7269, 0.3915, 0.6629], ["Hf", 0.2335, 0.0875, 0.2997], ["O", 0.5909, 0.1284, 0.3898], ["O", 0.7498, 0.4356, 0.3809], ["Hf", 0.8849, 0.1242, 0.1908], ["O", 0.5774, 0.9311, 0.9484], ["O", 0.5968, 0.824, 0.2145], ["O", 0.6572, 0.5598, 0.169], ["O", 0.1881, 0.0848, 0.1188], ["Hf", 0.748, 0.049, 0.4507], ["Hf", 0.7686, 0.5009, 0.8142], ["Hf", 0.6673, 0.5212, 0.5259], ["O", 0.8995, 0.4879, 0.1823], ["Hf", 0.6108, 0.0131, 0.7663], ["O", 0.3761, 0.7546, 0.3377], ["O", 0.8301, 0.6363, 0.496], ["O", 0.7699, 0.064, 0.0487], ["Hf", 0.9117, 0.5383, 0.3638], ["O", 0.0486, 0.0141, 0.9265], ["O", 0.6875, 0.837, 0.7633], ["O", 0.7372, 0.862, 0.4963], ["O", 0.1982, 0.7216, 0.1543], ["O", 0.4357, 0.0215, 0.7188], ["O", 0.4419, 0.2669, 0.5622], ["O", 0.6169, 0.6655, 0.3877], ["O", 0.5484, 0.3607, 0.0666], ["Hf", 0.016, 0.411, 0.0549], ["O", 0.2974, 0.2805, 0.9748], ["O", 0.1617, 0.3883, 0.1746], ["O", 0.5231, 0.3643, 0.304], ["O", 0.7519, 0.2694, 0.1644], ["O", 0.2801, 0.6173, 0.5241], ["O", 0.8978, 0.5503, 0.9614], ["Ti", 0.3581, 0.4422, 0.5718], ["Hf", 0.0661, 0.9197, 0.6055], ["Hf", 0.5745, 0.7494, 0.906], ["Hf", 0.804, 0.7511, 0.6484], ["O", 0.9242, 0.0207, 0.5315], ["O", 0.9612, 0.8238, 0.7293], ["O", 0.0097, 0.7868, 0.989], ["Ti", 0.318, 0.9217, 0.8306], ["O", 0.3751, 0.5157, 0.7296], ["Hf", 0.3766, 0.3694, 0.1229], ["Ti", 0.2922, 0.6458, 0.0327], ["O", 0.3572, 0.2158, 0.2452], ["O", 0.0947, 0.7991, 0.4862], ["O", 0.5529, 0.1005, 0.1132], ["O", 0.7641, 0.7883, 0.0229], ["O", 0.1476, 0.5785, 0.7398], ["O", 0.345, 0.0917, 0.4533], ["O", 0.6735, 0.6216, 0.6809], ["Ti", 0.9934, 0.1882, 0.4969], ["Hf", 0.7873, 0.2183, 0.7353], ["O", 0.2289, 0.8711, 0.6883], ["O", 0.9936, 0.3746, 0.4348], ["O", 0.1031, 0.2005, 0.3456], ["Hf", 0.3088, 0.1493, 0.6338], ["O", 0.261, 0.3218, 0.6883], ["O", 0.6103, 0.1808, 0.8351], ["O", 0.9882, 0.2279, 0.0852], ["O", 0.8639, 0.1719, 0.3694], ["Hf", 0.291, 0.682, 0.6947], ["Ti", 0.6639, 0.3958, 0.2349], ["O", 0.1806, 0.9099, 0.2856], ["O", 0.3664, 0.5401, 0.1952], ["O", 0.2727, 0.3818, 0.4303], ["O", 0.898, 0.6034, 0.7405], ["O", 0.2894, 0.9261, 0.9896], ["Ti", 0.7931, 0.6258, 0.0868], ["O", 0.8122, 0.0446, 0.8198], ["Hf", 0.4891, 0.6678, 0.2417], ["O", 0.1352, 0.0982, 0.5698], ["Ti", 0.6382, 0.9655, 0.115], ["O", 0.8362, 0.6991, 0.2526], ["O", 0.672, 0.5904, 0.9358], ["O", 0.4971, 0.4934, 0.5137], ["O", 0.7862, 0.3227, 0.8961], ["O", 0.4356, 0.7769, 0.7874], ["Hf", 0.1352, 0.8981, 0.095], ["Hf", 0.89, 0.9372, 0.9585], ["Ti", 0.4589, 0.2191, 0.3984], ["Hf", 0.6511, 0.229, 0.0066], ["O", 0.2322, 0.7307, 0.8856], ["Hf", 0.2389, 0.4261, 0.8432], ["O", 0.9634, 0.9642, 0.1412], ["O", 0.3536, 0.502, 0.9685], ["O", 0.0792, 0.3314, 0.8886], ["O", 0.9348, 0.2386, 0.6401], ["O", 0.0917, 0.5677, 0.3439], ["Hf", 0.2044, 0.7214, 0.36], ["O", 0.4523, 0.7155, 0.0481], ["Hf", 0.0337, 0.6621, 0.8598], ["O", 0.1317, 0.5403, 0.9795]]}, "run_times": ["r²SCAN and HSE06 on the channel's crystal in our DFT code (8 atoms): 120 s on 16 vCPUs (Intel Xeon).", "melt, quench and vibrations of the glass with PET-MAD, 6 runs (99 atoms): 1,071 to 1,687 s each on 4 vCPUs (AMD EPYC, Intel Xeon).", "r²SCAN relaxation of the glass in our DFT code, 6 runs (99 atoms): 210 to 593 s each on 16 vCPUs (AMD EPYC).", "levels of the glass in our DFT code, once with HSE06 and twice with dielectric-dependent PBE0, 6 runs (99 atoms): 359 to 707 s each on 16 vCPUs (AMD EPYC, Intel Xeon).", "melt and quench of the insulator on the channel with PET-MAD, 10 runs (215 atoms): 552 to 2,892 s each on 16 vCPUs (AMD EPYC, Intel Xeon).", "r²SCAN relaxation of the stack in our DFT code, 10 runs (215 atoms): 190 to 513 s each on 16 vCPUs (AMD EPYC, Intel Xeon)."]}